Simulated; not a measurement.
{"formula": "Lu(SeO3)F", "space_group": "P2_1/m", "property": "elastic stiffness", "method": {"name": "r²SCAN, from the stresses under strains of about 1% with the atoms relaxed, at 0 K", "program": "dft", "known_error": "In our tests of r²SCAN on semiconductors and insulators without moments, the bulk modulus was typically 6% from the measured one (167 crystals), and the shear modulus 4%, mostly too high (57)."}, "notes": ["The constants are the independent ones, in Voigt's notation, with x along a and y in the plane of a and b.", "The remaining notes are on the crystal's structure and ground state.", "The gap in r²SCAN is typically 20 to 30% too narrow, by our tests."], "structure": {"cell": {"a": 4.304, "b": 6.89, "c": 6.485, "beta": 95.08}, "sites": [["Lu", "2e", 0.0382, 0.25, 0.129], ["Se", "2e", 0.8181, 0.25, 0.6472], ["O", "2e", 0.0809, 0.25, 0.4732], ["O", "4f", 0.0499, 0.5725, 0.1796], ["F", "2e", 0.5372, 0.25, 0.1368]], "relaxed_in": "r²SCAN", "starting_structure": "a calculated one from the Materials Project"}, "values": {"bulk_modulus_GPa": null, "shear_modulus_GPa": null, "young_modulus_GPa": null, "poisson_ratio": null, "elastically_stable": false, "elastic_constants_GPa": {"C11": 182, "C12": 15.0, "C13": 28.1, "C22": 195, "C23": 39.2, "C33": 159, "C44": 19.2, "C55": 12.8, "C66": 6.4, "C15": 3.1, "C25": -6.9, "C35": -26.6, "C46": -16.3}, "density_g_per_cm3": 5.56}, "ground_state": {"method": "r²SCAN", "program": "dft", "energy_above_hull_meV_per_atom": 2, "magnetic_order": "none"}, "notes_on_the_results": {"notes": ["The crystal is mechanically unstable, and has no moduli: a strain in the proportions ε₄ = 0.7, ε₆ = 1 lowers its energy."]}, "run_times": {"this_property": ["r²SCAN relaxation in a fixed cell for the elastic constants, 9 runs (12 atoms, 108 k-points): from 9 s (2 steps) to 47 s (6 steps) on 16 vCPUs (AMD EPYC), summing to 3.2 min."]}}